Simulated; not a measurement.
{"material": "amorphous Ti₉₁Si₉ oxide", "family": "optical oxide films and glasses", "design": {"base": "Ti", "second": "Si", "second_percent": 9, "third": null, "third_percent": 0, "fourth": null, "fourth_percent": 0}, "nominal_atomic_percent": {"O": 66.67, "Si": 3.0, "Ti": 30.33}, "method": "The learned potential PET-MAD-S 1.6 cooled 6 melts of about 99 atoms (starting temperature 2600 to 3100 K) at 58 to 69 K/ps, with its pressure corrected to DFT's, to 45% of their starting temperature, and then to 300 K in a few ps. r²SCAN+rVV10 then relaxed each glass's atoms and volume at 0 K. Springs kept the hot anions from pairing. So fast a quench leaves more disorder than a real glass has, and the composition may really crystallise or unmix. VASP then calculated the cells in r²SCAN+rVV10 at one k-point, without spin. A cell counts as relaxed if no force is over 0.15 eV/Å. A learned potential proposes how the ions follow a strain or a field, and directions in which it slides are pinned. That can leave one cell's modulus a fifth too high. The moduli are Voigt's averages, an upper bound. Neighbours are counted within 1.32 times the cation's usual distance to its three nearest anions, and their means are over the cations. The mean bond length averages each kind of bond's median. The formation energy is from the elements' crystals and molecules, whose runs had their own cutoff and k-meshes, with no correction. The electrons' responses are plain r²SCAN's. The spectrum is of independent electrons on a finer mesh, with the empty bands raised by HSE06's shift. Tauc's line is fitted where α is 30,000 to 200,000 per cm, and no gap is given where it ends well below the cells' lowest transitions. The index is at 633 nm, from ε∞ in a finite field, with that spectrum's dispersion.", "check_against_measurements": {"summary": "Against measurements on dense films and bulk glasses of oxides and oxynitrides, this method's mean error, and its root-mean-square error in a change, were: density 1% low and 5% (45 cases); Young's modulus 18% low and 21% (29 cases); index 1% high and 3% (34 cases); dielectric constant κ 3% low and 37% (76 cases); Tauc gap 13% low and 23% (31 cases, and 1 with no value). Over amorphous materials of all sorts, they were 1% high and 2% for 50 bond lengths, and 1% high and 13% for 53 coordination numbers. No formation energy or thermal conductivity was compared.", "properties": {"density": {"bar": "met", "least_change_taken_as_resolved": "12%"}, "Young's modulus": {"bar": "missed, with an error in a change of 21% (23% among films), against a bar of 11% and 64% for predicting no change", "least_change_taken_as_resolved": "26%"}, "refractive index": {"bar": "missed, with an error in a change of 4.1% among films, against a bar of 3.5% and 19% for predicting no change", "least_change_taken_as_resolved": "7%"}, "dielectric constant κ": {"bar": "missed, with an error in a change of 37% (45% among films), against a bar of 15% and 90% for predicting no change", "least_change_taken_as_resolved": "57%"}, "Tauc gap": {"bar": "missed, with an error in a change of 23%, against a bar of 9% and 39% for predicting no change", "least_change_taken_as_resolved": "26%"}, "mean bond length": {"bar": "missed, with an error in a change of 2.7% among films, against a bar of 2% and 22% for predicting no change", "least_change_taken_as_resolved": "4%"}, "mean coordination number": {"bar": "missed, with an error in a change of 13% (15% among films), against a bar of 10% and 69% for predicting no change", "least_change_taken_as_resolved": "17%"}}}, "density_g_per_cm3": {"mean": 3.774, "standard_error": 0.041, "cells": 6}, "youngs_modulus_gpa": {"mean": 127.363, "standard_error": 7.275, "cells": 5}, "refractive_index": {"mean": 2.364, "standard_error": 0.012, "cells": 4}, "static_dielectric_constant": {"mean": 29.819, "standard_error": 1.623, "cells": 4}, "tauc_gap_ev": {"mean": 4.026, "standard_error": 0.03, "cells": 4}, "mean_coordination": {"mean": 5.5, "standard_error": 0.06, "cells": 6}, "mean_bond_length_angstrom": {"mean": 1.915, "standard_error": 0.006, "cells": 6}, "formation_energy_ev_per_atom": {"mean": -3.247, "standard_error": 0.003, "cells": 6}, "reuss_lower_bound_on_youngs_modulus_gpa": 120.131, "neighbours": {"O": {"Si": {"number": 0.187, "median_distance_angstrom": 1.636}, "Ti": {"number": 2.563, "median_distance_angstrom": 1.936}}, "Si": {"O": {"number": 4.111, "median_distance_angstrom": 1.636}}, "Ti": {"O": {"number": 5.639, "median_distance_angstrom": 1.936}}}, "spectrum": {"note": "Near and below the gap it includes the defect states that so fast a quench leaves.", "photon_energy_ev": [3.0, 3.5, 4.0, 4.5, 5.0, 5.5, 6.0, 6.5, 7.0], "epsilon_2": [0.0, 0.0, 0.026, 1.326, 4.563, 6.806, 7.071, 6.492, 5.723]}, "notes_on_the_results": {"remarks": ["Cell 6 gave no elastic constants. They came out unstable, which this method's noise can cause.", "HSE06's highest filled and lowest empty levels at Γ, which may be a defect's, lie 4.21, 3.99, 4.11, 4.03 eV apart in the cells. It puts the six levels on each side of the gap 1.19 eV further apart, on average, than r²SCAN does.", "Tauc's line is fitted to the cells' mean r²SCAN spectrum of independent electrons, raised by that much, where α is 30,000 to 200,000 cm⁻¹. α first reaches 10,000 cm⁻¹ at 4.15 eV and 100,000 cm⁻¹ at 4.55 eV.", "The cells' own indices are 2.383, 2.335, 2.354, 2.385, and those cells' mean density is 3.825 g/cm³."]}, "run_times": ["melt and quench on the learned potential PET-MAD-S 1.6 (with VASP's single points, to correct its pressure), 6 runs (99 atoms): 3,518 to 5,826 s each on 4 vCPUs (AMD EPYC, Intel Xeon).", "r²SCAN+rVV10 relaxation in VASP, 6 runs (99 atoms): 695 to 7,401 s each on 16 vCPUs (AMD EPYC, Intel Xeon).", "r²SCAN response to a field in VASP, 4 runs (99 atoms): 951 to 2,224 s each on 16 vCPUs (AMD EPYC, Intel Xeon).", "r²SCAN+rVV10 force constants in VASP, 4 runs (99 atoms): 1,464 to 2,707 s each on 16 vCPUs (AMD EPYC, Intel Xeon).", "r²SCAN+rVV10 elastic constants in VASP, 5 runs (99 atoms): 1,475 to 3,162 s each on 16 vCPUs (AMD EPYC, Intel Xeon).", "HSE06 levels in VASP, 4 runs (99 atoms): 191 to 323 s each on 16 vCPUs (AMD EPYC).", "r²SCAN optical spectrum in VASP, 4 runs (99 atoms): 635 to 1,106 s each on 16 vCPUs (AMD EPYC, Intel Xeon).", "r²SCAN+rVV10 elastic constants in VASP, with no result: 1,509 s on 16 vCPUs (AMD EPYC)."]}